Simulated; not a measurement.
{"formula": "TiMnIrSn", "space_group": "F-43m", "property": "magnetic ground state among collinear orders", "method": {"name": "r²SCAN", "program": "dft", "known_error": "On metals of V to Ni other than oxides and halides in our tests, it told rightly whether a magnet has a net moment or is an antiferromagnet in 82 of 96, made strong magnets' net moments 14% too large on average, and gave moments to 13 of 22 that have no magnetic order. Its competing phases and elements may have used any of our builds. Put on one zero, their energies agreed within 0.13 meV per atom in nine of ten, but about one magnetic run in fifty ended in another state."}, "notes": ["The moments are spins alone, and a site's is that within a sphere whose radius is about 0.4 of its atom's shortest bond.", "The values with spin–orbit coupling rest on a further run, with no atom moved and the spins started along c. All the others leave it out.", "Plain r²SCAN's moments in the antiferromagnetic metals that we tested were about right where the measured ones are large, but 1 to 2 μB too high where those are about 2 μB or less. Plain r²SCAN also gives moments, small or large, to many metals that have no magnetic order."], "caution": "Some of these results are doubtful; see the notes after them.", "values": {"magnetic_order": "antiferromagnetic", "kind_of_order_is_decided_in_this_method": true, "net_moment_μB_per_formula_unit": 0.0, "site_moments_μB": {"Mn": [3.52, -3.52], "Ir": [0.08, -0.08]}, "with_spin_orbit": {"sizes_of_spin_moments_μB": {"Mn": 3.52}}, "without_it_on_the_same_k_points": {"sizes_of_spin_moments_μB": {"Mn": 3.52}}, "list_of_orders": [{"order": "the ground state's order (spins opposed in 2/3 of the Mn–Mn pairs at 4.49 Å and none at 6.35 Å)", "energy_meV_per_magnetic_atom": -174}, {"order": "spins opposed in 2/3 of the Mn–Mn pairs at 4.49 Å and 1/3 at 6.35 Å", "energy_meV_per_magnetic_atom": -123}, {"order": "spins opposed in half of the Mn–Mn pairs at 4.49 Å and all at 6.35 Å", "energy_meV_per_magnetic_atom": -46}, {"order": "parallel spins on Mn with Ti opposed", "energy_meV_per_magnetic_atom": 0}]}, "structure": {"cell": {"a": 6.339}, "sites": [["Ti", "4a", 0, 0, 0], ["Mn", "4c", 0.25, 0.25, 0.25], ["Ir", "4d", 0.75, 0.75, 0.75], ["Sn", "4b", 0.5, 0.5, 0.5]], "relaxed_in": "r²SCAN", "starting_structure": "a calculated one from the Open Quantum Materials Database"}, "ground_state": {"method": "r²SCAN", "program": "dft", "energy_above_hull_meV_per_atom": 126}, "notes_on_the_results": {"notes": ["By their coarse meshes of k-points, the list's energies can be several meV off.", "Spins are opposed in 2/3 of the Mn–Mn pairs at 4.48 Å and in none at 6.34 Å. The spins form alternating (100) layers, 3.2 Å apart.", "This is the lowest state found from five collinear starts. The list's distances and energies, per Mn, are from rougher runs with fewer k-points, on the structure relaxed from parallel spins. With the two compared states relaxed and with the full k-points, this state lies 177 meV per Mn below the state whose large Mn spins are parallel.", "In its magnetic order, a distortion strains the crystal by up to 2.8%, which is averaged out in the structure that is given."]}}